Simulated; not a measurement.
{"formula": "NaLiTl2I4", "space_group": "P2/m", "property": "relaxed structure and formation energy", "method": {"name": "r²SCAN+rVV10", "program": "our DFT code"}, "notes": ["A learned potential took the relaxation's first steps, and DFT finished it. No distortion of lower symmetry was looked for, except any that an order of spins or orbitals brings, so the crystal may be unstable against one.", "The values with spin–orbit coupling rest on a further run, with no atom moved. All the others leave it out. In our tests on six compounds, our DFT code and VASP differed by 0.01 eV per atom on average in the coupling's effect on the formation energy.", "The hull is built from a list of measured and predicted phases of these elements, in the same method. Most of those were relaxed by a learned potential and then loosely by DFT, which in a few left the potential's cell as it was.", "Without spin–orbit coupling, which lowers free atoms of Tl, Pb, Bi and Po, the cohesive energy is too high.", "A label such as Tl1 counts that element's sites, in the structure's order.", "The formation energy is relative to bcc Na, bcc Li, hcp Tl and solid I₂.", "Our list of phases has no other structure of this formula, so none was compared.", "Without spin–orbit coupling, the gap in r²SCAN+rVV10 of a halide of Tl or Pb is typically about 10% too narrow.", "With spin–orbit coupling a gap in r²SCAN+rVV10 is usually too narrow, so it needn't be nearer the real one than the gap without."], "values": {"formation_energy_eV_per_atom": -1.043, "energy_above_hull_meV_per_atom": 29, "cohesive_energy_eV_per_atom": 2.7, "band_gap_eV": 2.42, "gap_is_direct": false, "least_direct_gap_eV": 3.15, "density_g_per_cm3": 5.52, "volume_Å3_per_atom": 35.57, "magnetic_order": "none", "formation_energy_with_spin_orbit_eV_per_atom": -0.994, "band_gap_with_spin_orbit_eV": 2.14, "least_direct_gap_with_spin_orbit_eV": 2.76, "dimensions_of_bonding": 3, "is_polar": false, "nearest_neighbours_Å": {"Li–I": 3.08, "Na–I": 3.17, "Tl–I": 3.43}, "neighbours": {"Na": "6 I at 3.17 Å [NaI₆ octahedron, angles 85 to 95°]", "Li": "6 I (2 at 3.08 and 4 at 3.10 Å) [LiI₆ octahedron, angles 86 to 94°]", "Tl1": "6 I (4 at 3.50 and 2 at 3.51 Å) [TlI₆ octahedron, angles 81 to 99°]", "Tl2": "6 I at 3.43 Å [TlI₆ octahedron, angles 81 to 99°]", "I1": "2 Li at 3.10 Å, 1 Na at 3.17 Å and 3 Tl (1 at 3.43 and 2 at 3.50 Å)", "I2": "1 Li at 3.08 Å, 2 Na at 3.17 Å and 3 Tl (2 at 3.43 and 1 at 3.51 Å)"}, "lowest_mixture_of_other_formulas": [{"formula": "TlI", "space_group": "Cmcm", "share_of_atoms": 0.5, "formation_energy_eV_per_atom": -0.724, "structure_is_from": "the Materials Project"}, {"formula": "LiI", "space_group": "Fm-3m", "share_of_atoms": 0.25, "formation_energy_eV_per_atom": -1.365, "structure_is_from": "the Materials Project"}, {"formula": "NaI", "space_group": "Fm-3m", "share_of_atoms": 0.25, "formation_energy_eV_per_atom": -1.472, "structure_is_from": "the Materials Project"}], "energy_above_that_mixture_meV_per_atom": 29}, "structure": {"cell": {"a": 7.889, "b": 4.548, "c": 8.352, "beta": 108.23}, "sites": [["Na", "1a", 0, 0, 0], ["Li", "1e", 0.5, 0.5, 0], ["Tl", "1f", 0, 0.5, 0.5], ["Tl", "1g", 0.5, 0, 0.5], ["I", "2m", 0.2699, 0, 0.7874], ["I", "2n", 0.2474, 0.5, 0.2164]], "relaxed_in": "r²SCAN+rVV10", "before_relaxation": {"source": "a calculated one from the Alexandria database", "space_group": "P2/m", "cell": {"a": 8.079, "b": 4.661, "c": 8.402, "beta": 108.55}, "sites": [["Na", "1a", 0, 0, 0], ["Li", "1e", 0.5, 0.5, 0], ["Tl", "1f", 0, 0.5, 0.5], ["Tl", "1g", 0.5, 0, 0.5], ["I", "2m", 0.2712, 0, 0.7877], ["I", "2n", 0.249, 0.5, 0.216]]}}, "notes_on_the_results": {"notes": ["Through its 6 I, Na shares edges with 2 Na, 4 Li and 6 Tl, and corners with 6 Tl. Through its 6 I, Li shares edges with 4 Na, 2 Li and 6 Tl, and corners with 6 Tl. Through its 6 I, Tl1 shares edges with 4 Na, 2 Li and 6 Tl, and corners with 6 Li. Through its 6 I, Tl2 shares edges with 2 Na, 4 Li and 6 Tl, and corners with 6 Na.", "No moments survive from a start with parallel spins.", "The band gap is indirect, from the zone-boundary point k = (0, 0, 0.5) to the zone-boundary point k = (0.5, 0.5, −0.5). The least direct gap lies at the zone-boundary point k = (0, 0, 0.5). Here k is in the reciprocal axes of the conventional cell."], "on_the_method": {"known_error": "On compounds with a large volume per atom in our tests, it missed measured formation enthalpies by 0.06 eV per atom and volumes by 1.7% on average. Its competing phases and elements may have used any of our builds. Put on one zero, their energies agreed within 0.13 meV per atom in nine of ten, but about one magnetic run in fifty ended in another state."}}, "run_times": {"relaxation_and_ground_state": ["The learned potential PET-MAD, first guess at the structure, which DFT may not use (8 atoms): 12 s on 4 vCPUs (AMD EPYC).", "Our DFT code, r²SCAN+rVV10 single point, 2 runs (8 atoms): 7 s (24 k-points) and 17 s (32 k-points, spin-polarised) on 4 vCPUs (Intel Xeon).", "Our DFT code, r²SCAN+rVV10 relaxation (8 atoms, 32 k-points, 5 steps): 19 s on 4 vCPUs (Intel Xeon).", "Our DFT code, r²SCAN+rVV10 relaxation (8 atoms, 140 k-points, 2 steps): 11 s on 16 vCPUs (Intel Xeon).", "Our DFT code, r²SCAN+rVV10 single point with band energies (8 atoms, 32 k-points, bands at 97 k-points): 10 s on 16 vCPUs (Intel Xeon).", "Our DFT code, r²SCAN+rVV10 single point with band energies (8 atoms, 32 k-points, bands at 21 k-points): 10 s on 4 vCPUs (Intel Xeon).", "Our DFT code, r²SCAN+rVV10+SOC single point with band energies, 2 runs (8 atoms, 24 k-points): 6 s (with a search for the band edges over many further k-points) and 13 s (bands at 13 k-points) on 16 vCPUs.", "Together these used 15 vCPU-minutes."]}}